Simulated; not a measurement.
{"formula": "CdAl4Sb4S", "space_group": "R3m", "property": "point defect", "of": {"defect": "Sb on S's site"}, "method": {"name": "HSE06 supercell at one k-point, with the atoms held where r²SCAN+rVV10 left them after a search in PBEsol, and corrected for its size", "program": "VASP 6.6.1, with our DFT code for the band gap and the permittivities, and pydefect 0.10.1 for the correction"}, "notes": ["Charges from +1 to −1 were calculated, in a supercell of 70 atoms whose images lie 11.4 Å apart. There, at one mean-value k-point, away from Γ, VASP relaxed nine defect structures with PBEsol, and then, with r²SCAN+rVV10, the best at each charge that the defect held. A relaxation stops, often at its first step in the second functional, once it is predicted to gain under 4 meV more in the first or 8 meV in the second, and that gain is counted. One that runs out of steps may have up to 50 meV left. The size correction (after Kumagai and Oba) uses a static permittivity of 11.3.", "Only the nearest neighbours are listed, so longer bonds may be left out.", "A shallow level's depth isn't the hybrid's own, since the model takes its mass and permittivity from the study in r²SCAN.", "The remaining notes are on the crystal's structure and ground state.", "Without spin–orbit coupling, a narrow gap in r²SCAN+rVV10 of a compound of Sb, Te, Hg or Tl can be too wide as well as too narrow.", "With spin–orbit coupling a gap in r²SCAN+rVV10 is usually too narrow, so it needn't be nearer the real one than the gap without."], "caution": "Some of these results are doubtful; see the notes after them.", "structure": {"cell": {"a": 4.325, "c": 52.529}, "sites": [["Cd", "3a", 0, 0, 0], ["Al", "3a", 0, 0, 0.1961], ["Al", "3a", 0, 0, 0.3936], ["Al", "3a", 0, 0, 0.5973], ["Al", "3a", 0, 0, 0.7948], ["Sb", "3a", 0, 0, 0.1452], ["Sb", "3a", 0, 0, 0.5465], ["Sb", "3a", 0, 0, 0.744], ["Sb", "3a", 0, 0, 0.9475], ["S", "3a", 0, 0, 0.3504]], "relaxed_in": "r²SCAN+rVV10", "starting_structure": "a calculated one, made by putting other elements into a structure from the Materials Project or the Crystallography Open Database and relaxing it with the learned potential PET-OMat"}, "values": {"host_band_gap_eV": 1.34, "stable_charges": [0, -1], "transition_levels": [{"charges": "0/-1", "above_valence_band_eV": 0.05, "below_conduction_band_eV": 1.29, "kind": "shallow acceptor"}]}, "ground_state": {"method": "r²SCAN+rVV10", "program": "our DFT code", "energy_above_hull_meV_per_atom": 16, "magnetic_order": "none"}, "notes_on_the_results": {"notes": ["VASP then ran HSE06 on two of the defect's structures and on the perfect cell, with the atoms held. Those are the states that were stable in r²SCAN or might become so, and the hybrid hasn't tested any other charge. The valence-band top is the perfect cell's highest level, moved by r²SCAN's step from its k-point to the true top, and the gap of 1.3 eV is HSE06's by our DFT code. These values leave out spin–orbit coupling, which narrows the ground state's gap by 0.20 eV.", "As the Fermi level rises through the gap, the defect's charge goes from 0 to −1. (0/−1) is shallow: no deeper state of its hole was found, and a hydrogen-like model with a calculated band mass of 0.48 free-electron masses binds it by roughly 0.051 eV. No positive state was found to be stable in the gap.", "Counting from the valence-band top, the study from r²SCAN+rVV10's energies, in the same gap, has (0/−1) shallow, about 0.051 eV from the valence-band top by a hydrogen-like model.", "At a charge of −1, it has 1 Al at 2.55 Å and 3 Cd at 2.74 Å, where S had 1 Al at 2.27 Å and 3 Cd at 2.65 Å.", "In HSE06 some of the charge is in a band at a charge of 0, so that state is left out.", "These further numbers aren't settled. A state at a charge of 0 isn't counted, since some of the charge is in a band. If it is counted, then by HSE06's own states, at 0 and −1, (0/−1) lies 0.03 eV inside the valence band. The energy of so spread a hole depends on the cell. At its one k-point, the perfect crystal's highest filled level lies 0.23 eV below the valence-band top, and the hole gains up to 0.07 eV by exchange with itself."], "on_the_method": {"known_error": "This sort of defect wasn't checked systematically, but donors' levels deeper than 0.1 eV were 0.3 eV from measured ones on average, and anion vacancies' 0.5 eV."}}, "run_times": {"this_property": ["Our DFT code, r²SCAN single point, 2 runs (10 atoms): 10 s (49 k-points) and 15 s (169 k-points) on 4 vCPUs (AMD EPYC).", "Our DFT code, r²SCAN single point with band energies, 2 runs (10 atoms, 49 k-points): 8 s (bands at 3 k-points) and 13 s (bands at 28 k-points) on 4 vCPUs (AMD EPYC).", "Our DFT code, HSE06 single point (10 atoms, 64 k-points): 55 s on 16 vCPUs (Intel Xeon).", "Our DFT code, r²SCAN single point with band energies (10 atoms, 100 k-points, bands at 4 k-points): 16 s on 4 vCPUs (Intel Xeon Platinum 8124M).", "Our DFT code, r²SCAN DFPT Γ-point phonons, permittivity and Born charges with their ground state (10 atoms, 100 k-points, 200-point k-mesh for the density and further k-points of its own for the field's response): 5.7 min on 4 vCPUs (Intel Xeon 6975P-C).", "pydefect, finite-size charge corrections, 9 runs: 2 to 4 s each on 4 vCPUs, summing to 26 s.", "Its runs, timed or not, include those on the perfect crystal, and the semilocal search for the defect's structures."]}}